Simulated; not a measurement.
{"formula": "KFeCl3", "space_group": "Pnma", "property": "electric field gradients and quadrupole couplings", "method": {"name": "r²SCAN+U (U = 2.5 eV on Fe)", "program": "dft", "known_error": "In our tests on 74 crystals, none a known magnet or with a U, 83 quadrupole couplings lay typically 10% from the measured ones, but small ones can be far off, and in four salts with nearly degenerate d orbitals Fe's Mössbauer splittings were mostly 1.6 to 3 times too large."}, "notes": ["The gradients are for atoms at rest. Vzz is the tensor's principal value of largest size. A coupling is the size of eQVzz/h, for the isotope's tabulated quadrupole moment Q (Stone, IAEA, INDC(NDS)-0833, 2021). A site's number counts its element's sites in the structure's order.", "The gradients are those of the magnetic state, whose order, uneven filling of the orbitals or slight distortion can give a site a gradient or an asymmetry that the structure's symmetry forbids. Where it makes a site's atoms differ, the largest is given. An NQR line leaves out the hyperfine field of that order, which would split it.", "The remaining notes are on the crystal's structure and ground state.", "In our tests on five chlorides and bromides, the gap in r²SCAN with a U was up to 1.5 eV too narrow.", "r²SCAN+U can choose the wrong magnetic order, or give one to a crystal that really has none."], "caution": "Some of these results are doubtful; see the notes after them.", "structure": {"cell": {"a": 8.776, "b": 3.859, "c": 14.117}, "sites": [["K", "4c", 0.06, 0.25, 0.1732], ["Fe", "4c", 0.3363, 0.25, 0.9483], ["Cl", "4c", 0.2262, 0.25, 0.7954], ["Cl", "4c", 0.3237, 0.25, 0.5071], ["Cl", "4c", 0.478, 0.25, 0.099]], "relaxed_in": "r²SCAN+U (U = 2.5 eV on Fe)", "starting_structure": "a measured one from the Crystallography Open Database"}, "values": {"sites": {"K": {"Vzz_1e21_V_per_m2": 0.97, "asymmetry": 0.83, "isotope": "39K", "quadrupole_coupling_size_MHz": 1.42, "highest_NQR_line_MHz": 0.787}, "Fe": {"Vzz_1e21_V_per_m2": 16.2, "asymmetry": 0.16}, "Cl1": {"Vzz_1e21_V_per_m2": 6.68, "asymmetry": 0.53, "Vzz_axis": "towards a neighbouring Fe", "isotope": "35Cl", "quadrupole_coupling_size_MHz": 13.2, "highest_NQR_line_MHz": 6.91}, "Cl2": {"Vzz_1e21_V_per_m2": -6.05, "asymmetry": 0.9, "Vzz_axis": "at 83° to its shortest bond (to Fe)", "isotope": "35Cl", "quadrupole_coupling_size_MHz": 12.0, "highest_NQR_line_MHz": 6.73}, "Cl3": {"Vzz_1e21_V_per_m2": -3.16, "asymmetry": 0.83, "Vzz_axis": "at 80° to its shortest bond (to Fe)", "isotope": "35Cl", "quadrupole_coupling_size_MHz": 6.23, "highest_NQR_line_MHz": 3.46}}}, "ground_state": {"method": "r²SCAN+U", "program": "dft", "energy_above_hull_meV_per_atom": 0, "magnetic_order": "antiferromagnetic", "kind_of_order_is_decided_in_this_method": false}, "notes_on_the_results": {"notes": ["By Löwdin's projections, Cl1's p orbital along the axis of Vzz holds 1.83 electrons, and the two across it 1.94 each on average; Cl2's p orbital along the axis of Vzz holds 1.95 electrons, and the two across it 1.87 each on average; Cl3's p orbital along the axis of Vzz holds 1.91 electrons, and the two across it 1.87 each on average. These counts move charge from anions to cations, so they compare only between sites with like neighbours, and to about 0.03 electron. In our tests an imbalance of under 0.2 electron followed the gradient poorly.", "Where the asymmetry is near 1, Vzz's sign and axis say little.", "The remaining notes are on the crystal's structure and ground state.", "An atom of Fe has a shortest bond of 2.36 Å, against 2.49 in the starting structure.", "The magnetic order is undecided, since the lowest states are too close to rank with confidence.", "The electrons with a U may settle in several states, and this is the lowest that a search found in this cell."]}, "run_times": {"this_property": ["r²SCAN+U single point with electric field gradients (20 atoms, 84 k-points, spin-polarised): 33 s on 16 vCPUs (AMD EPYC).", "r²SCAN+U single point (20 atoms, 84 k-points, spin-polarised): 41 s on 16 vCPUs (AMD EPYC).", "Together these used 20 vCPU-minutes."]}}